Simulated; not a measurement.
{"formula": "AgCuAl2S4", "space_group": "I-42m", "property": "second-order optical susceptibility", "method": {"name": "r²SCAN perturbation theory to third order, for the electrons at low frequency with the ions held", "program": "The DFT code, with our own scripts for the figures over directions", "known_error": "In our tests on 17 crystals with gaps over 1.5 eV in r²SCAN, a main entry was typically 15% from the one measured with infrared light and at worst 3 times it, in NaNO₂, and small entries were far rougher."}, "notes": ["The response has local fields but no excitons, and keeps r²SCAN's own gap, which is about 1.8 eV on its k-mesh, though a mesh can miss the band edges.", "d is half of χ⁽²⁾, in Voigt's notation with x, y and z along a, b and c. Symmetry, and Kleinman's at low frequency, gives the entries that aren't listed, and all change sign in the inverted crystal.", "A powder's d is Kurtz and Perry's root mean square over orientations, which ignores phase matching. The largest d is a size, without its sign.", "Copper's filled 3d levels lie too high in r²SCAN, which often makes the gap far too narrow, so the electrons' response may be several times too large.", "A direction in square brackets is a lattice vector's.", "The remaining notes are on the crystal's structure and ground state.", "r²SCAN puts Cu's and Ag's filled d levels too high, so such a compound's gap is typically 0.6 to 1.1 eV too narrow, and can close."], "values": {"powder_d_pm_per_V": 4.48, "largest_d_with_pump_and_harmonic_polarised_alike_pm_per_V": 6.12, "light_polarised_for_that_d": "along [221]", "d_pm_per_V": {"d14": 5.3}, "refractive_indices_for_light_polarised": {"across c": 2.344, "along c": 2.438}, "miller_ratio_pm_per_V": 0.045}, "structure": {"cell": {"a": 5.307, "c": 11.192}, "sites": [["Ag", "2a", 0, 0, 0], ["Cu", "2b", 0, 0, 0.5], ["Al", "4d", 0, 0.5, 0.25], ["S", "8i", 0.2329, 0.2329, 0.3651]], "relaxed_in": "r²SCAN", "starting_structure": "a calculated one from the Alexandria database"}, "ground_state": {"method": "r²SCAN", "program": "dft", "energy_above_hull_meV_per_atom": 39, "magnetic_order": "none"}, "notes_on_the_results": {"notes": ["Miller's ratio is the powder's d over the cube of the mean linear susceptibility. The run bounds its own numerical error at 0.01 pm/V in an entry of d."]}, "run_times": {"this_property": ["r²SCAN DFPT Raman tensors and χ⁽²⁾ with their ground state (8 atoms, 5×5×5 k-mesh, 7×7×7 k-mesh for the density and further k-points of its own for the field's response): 2.2 min on 16 vCPUs (AMD EPYC)."]}}